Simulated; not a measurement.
{"series": "A free film of non-polar orthorhombic (Pbcn) Hf0.5Zr0.5O2 with (011) faces, at its crystal's own lattice, bare", "what_changes": "the thickness", "about": "These values are gathered from the members' own records, and the series may have further members that aren't given here. A pair of members is compared in the methods that have both. The methods disagree on it if two put it in opposite orders, each by more than any stated margin, and it's otherwise too close to tell if one is within that margin. Signs are counted likewise. A percentage is null where the mean size is within the margin. Agreement between methods doesn't show that they're right.", "quantities": [{"quantity": "the mean surface energy of its two faces, in J/m²", "methods_and_checks": ["Single points, in VASP unless another code is named, on r²SCAN+rVV10 structures that the learned potential PET-MAD searched, at 0 K with static nuclei. One-shot HSE06 is HSE06's energy and levels on r²SCAN+rVV10's orbitals, without self-consistency. r²SCAN+rVV10's bare surface energies, as means over Wulff shapes, against 17 measured on oxides, nearly all by calorimetry on powders: 28% off on average (our mark is 25%), and 7 are too large in size; the changes between them are 79% off (mark 50%), and 37 of 49 go the right way. This missed our marks. The measurements disagree too: monoclinic ZrO2 has 3.45 J/m² by its heat of solution (Radha et al., 2009), and 1.93 by that of adsorbing water (Drazin and Castro, 2015). r²SCAN+rVV10's shifts of the outer atoms, against 18 from diffraction on TiO2, Al2O3, MgO and ZnO: 64% off on average (our mark is 40%), and 12 are too large in size; 16 of 18 have the right sign. This missed our marks. A search with twice the effort, from another seed, found a lower form, by over 0.02 J/m², in 0 of 40 bare films that keep their phase. The largest gain was 0.00 J/m², or 0% of their mean surface energy. The records give the forms so found, but a film with no such start may have missed as much."], "members": [{"member": "3 layers", "note": "A film that we count as having left this phase is 0.37 J/m² lower in r²SCAN+rVV10. Any faces with which it leaves its phase are passed over, so its faces needn't be those that it has at other thicknesses.", "r²SCAN+rVV10": 2.08, "r²SCAN": 1.866, "PBEsol": 1.719, "LDA": 1.953, "one-shot HSE06": 1.733, "HSE06": 1.728}, {"member": "5 layers", "note": "A film that we count as having left this phase is 0.07 J/m² lower in r²SCAN+rVV10.", "r²SCAN+rVV10": 2.029, "r²SCAN": 1.807, "PBEsol": 1.672, "LDA": 1.899, "one-shot HSE06": 1.675, "HSE06": 1.67}, {"member": "7 layers", "r²SCAN+rVV10": 1.933, "r²SCAN": 1.724, "PBEsol": 1.574, "LDA": 1.761, "one-shot HSE06": 1.594, "HSE06": 1.59}, {"member": "8 layers", "r²SCAN+rVV10": 1.944, "r²SCAN": 1.734, "PBEsol": 1.584, "LDA": 1.773, "one-shot HSE06": 1.603, "HSE06": 1.599}, {"member": "12 layers", "r²SCAN+rVV10": 1.937, "r²SCAN": 1.727, "PBEsol": 1.577, "LDA": 1.763, "one-shot HSE06": 1.597}], "agreement": {"margin": 0.02, "all methods": {"on_each_member's_sign": {"agree": 5, "disagree": 0}, "on_each_pair's_order": {"agree": 7, "disagree": 0, "too_close_to_tell": 3}}, "r²SCAN against r²SCAN+rVV10": {"on_each_member's_sign": {"agree": 5, "disagree": 0}, "on_each_pair's_order": {"agree": 7, "disagree": 0, "too_close_to_tell": 3}, "mean_difference": -0.213, "mean_absolute_difference_as_percent_of_the_mean_size": 10.7, "mean_absolute_difference_in_changes_between_members_as_percent_of_their_mean_size": 7.8}, "PBEsol against r²SCAN+rVV10": {"on_each_member's_sign": {"agree": 5, "disagree": 0}, "on_each_pair's_order": {"agree": 7, "disagree": 0, "too_close_to_tell": 3}, "mean_difference": -0.359, "mean_absolute_difference_as_percent_of_the_mean_size": 18.1, "mean_absolute_difference_in_changes_between_members_as_percent_of_their_mean_size": 2.3}, "LDA against r²SCAN+rVV10": {"on_each_member's_sign": {"agree": 5, "disagree": 0}, "on_each_pair's_order": {"agree": 7, "disagree": 0, "too_close_to_tell": 3}, "mean_difference": -0.155, "mean_absolute_difference_as_percent_of_the_mean_size": 7.8, "mean_absolute_difference_in_changes_between_members_as_percent_of_their_mean_size": 35.2}, "one-shot HSE06 against r²SCAN+rVV10": {"on_each_member's_sign": {"agree": 5, "disagree": 0}, "on_each_pair's_order": {"agree": 7, "disagree": 0, "too_close_to_tell": 3}, "mean_difference": -0.344, "mean_absolute_difference_as_percent_of_the_mean_size": 17.3, "mean_absolute_difference_in_changes_between_members_as_percent_of_their_mean_size": 9.6}, "HSE06 against r²SCAN+rVV10": {"on_each_member's_sign": {"agree": 4, "disagree": 0}, "on_each_pair's_order": {"agree": 5, "disagree": 0, "too_close_to_tell": 1}, "mean_difference": -0.35, "mean_absolute_difference_as_percent_of_the_mean_size": 17.5, "mean_absolute_difference_in_changes_between_members_as_percent_of_their_mean_size": 10.5}}}, {"quantity": "the film's energy over the compound's usual crystal, in meV per cation", "methods_and_checks": ["Single points, in VASP unless another code is named, on r²SCAN+rVV10 structures that the learned potential PET-MAD searched, at 0 K with static nuclei. One-shot HSE06 is HSE06's energy and levels on r²SCAN+rVV10's orbitals, without self-consistency. r²SCAN+rVV10's bare surface energies, as means over Wulff shapes, against 17 measured on oxides, nearly all by calorimetry on powders: 28% off on average (our mark is 25%), and 7 are too large in size; the changes between them are 79% off (mark 50%), and 37 of 49 go the right way. This missed our marks. The measurements disagree too: monoclinic ZrO2 has 3.45 J/m² by its heat of solution (Radha et al., 2009), and 1.93 by that of adsorbing water (Drazin and Castro, 2015). r²SCAN+rVV10's shifts of the outer atoms, against 18 from diffraction on TiO2, Al2O3, MgO and ZnO: 64% off on average (our mark is 40%), and 12 are too large in size; 16 of 18 have the right sign. This missed our marks. A search with twice the effort, from another seed, found a lower form, by over 0.02 J/m², in 0 of 40 bare films that keep their phase. The largest gain was 0.00 J/m², or 0% of their mean surface energy. The records give the forms so found, but a film with no such start may have missed as much."], "members": [{"member": "3 layers", "note": "A film that we count as having left this phase is 0.37 J/m² lower in r²SCAN+rVV10. Any faces with which it leaves its phase are passed over, so its faces needn't be those that it has at other thicknesses.", "r²SCAN+rVV10": 1784.8, "r²SCAN": 1590.0, "PBEsol": 1512.4, "LDA": 1746.6, "one-shot HSE06": 1459.2, "HSE06": 1457.0}, {"member": "5 layers", "note": "A film that we count as having left this phase is 0.07 J/m² lower in r²SCAN+rVV10.", "r²SCAN+rVV10": 1099.4, "r²SCAN": 968.9, "PBEsol": 943.4, "LDA": 1099.6, "one-shot HSE06": 880.7, "HSE06": 880.5}, {"member": "7 layers", "r²SCAN+rVV10": 790.3, "r²SCAN": 694.7, "PBEsol": 682.3, "LDA": 794.2, "one-shot HSE06": 625.0, "HSE06": 625.6}, {"member": "8 layers", "r²SCAN+rVV10": 711.1, "r²SCAN": 624.1, "PBEsol": 618.3, "LDA": 722.7, "one-shot HSE06": 559.7, "HSE06": 560.5}, {"member": "12 layers", "r²SCAN+rVV10": 516.7, "r²SCAN": 450.5, "PBEsol": 459.4, "LDA": 544.7, "one-shot HSE06": 399.3}], "agreement": {"margin": 3.0, "all methods": {"on_each_member's_sign": {"agree": 5, "disagree": 0}, "on_each_pair's_order": {"agree": 10, "disagree": 0}}, "r²SCAN against r²SCAN+rVV10": {"on_each_member's_sign": {"agree": 5, "disagree": 0}, "on_each_pair's_order": {"agree": 10, "disagree": 0}, "mean_difference": -115.0, "mean_absolute_difference_as_percent_of_the_mean_size": 11.7, "mean_absolute_difference_in_changes_between_members_as_percent_of_their_mean_size": 10.3}, "PBEsol against r²SCAN+rVV10": {"on_each_member's_sign": {"agree": 5, "disagree": 0}, "on_each_pair's_order": {"agree": 10, "disagree": 0}, "mean_difference": -137.0, "mean_absolute_difference_as_percent_of_the_mean_size": 14.0, "mean_absolute_difference_in_changes_between_members_as_percent_of_their_mean_size": 16.9}, "LDA against r²SCAN+rVV10": {"on_each_member's_sign": {"agree": 5, "disagree": 0}, "on_each_pair's_order": {"agree": 10, "disagree": 0}, "mean_difference": 1.1, "mean_absolute_difference_as_percent_of_the_mean_size": 1.7, "mean_absolute_difference_in_changes_between_members_as_percent_of_their_mean_size": 4.9}, "one-shot HSE06 against r²SCAN+rVV10": {"on_each_member's_sign": {"agree": 5, "disagree": 0}, "on_each_pair's_order": {"agree": 10, "disagree": 0}, "mean_difference": -196.0, "mean_absolute_difference_as_percent_of_the_mean_size": 20.0, "mean_absolute_difference_in_changes_between_members_as_percent_of_their_mean_size": 16.5}, "HSE06 against r²SCAN+rVV10": {"on_each_member's_sign": {"agree": 4, "disagree": 0}, "on_each_pair's_order": {"agree": 6, "disagree": 0}, "mean_difference": -216.0, "mean_absolute_difference_as_percent_of_the_mean_size": 19.7, "mean_absolute_difference_in_changes_between_members_as_percent_of_their_mean_size": 16.6}}}, {"quantity": "the film's gap, in eV", "methods_and_checks": ["Single points, in VASP unless another code is named, on r²SCAN+rVV10 structures that the learned potential PET-MAD searched, at 0 K with static nuclei. One-shot HSE06 is HSE06's energy and levels on r²SCAN+rVV10's orbitals, without self-consistency. The crystals' ionisation energies in HSE06, one-shot or self-consistent, against 9 from photoemission on oxides and GaN: 7% off on average (our mark is 10%), and 3 are too large in size; the changes between them are 71% off (mark 50%), and 24 of 27 go the right way. This missed our marks. A search with twice the effort, from another seed, found a lower form, by over 0.02 J/m², in 0 of 40 bare films that keep their phase. The largest gain was 0.00 J/m², or 0% of their mean surface energy. The records give the forms so found, but a film with no such start may have missed as much. One-shot gaps are wider than self-consistent ones by 10% in TiO2, 32% in CeO2, and within 5% of them in our other compounds that had both."], "members": [{"member": "3 layers", "note": "A film that we count as having left this phase is 0.37 J/m² lower in r²SCAN+rVV10. Any faces with which it leaves its phase are passed over, so its faces needn't be those that it has at other thicknesses.", "r²SCAN+rVV10": 3.9, "one-shot HSE06": 4.95, "HSE06": 4.83}, {"member": "5 layers", "note": "A film that we count as having left this phase is 0.07 J/m² lower in r²SCAN+rVV10.", "r²SCAN+rVV10": 4.4, "one-shot HSE06": 5.61, "HSE06": 5.45}, {"member": "7 layers", "r²SCAN+rVV10": 4.5, "one-shot HSE06": 5.73, "HSE06": 5.6}, {"member": "8 layers", "r²SCAN+rVV10": 4.45, "one-shot HSE06": 5.67, "HSE06": 5.54}, {"member": "12 layers", "r²SCAN+rVV10": 4.33, "one-shot HSE06": 5.56}], "agreement": {"margin": 0.05, "all methods": {"on_each_member's_sign": {"agree": 5, "disagree": 0}, "on_each_pair's_order": {"agree": 7, "disagree": 0, "too_close_to_tell": 3}}, "one-shot HSE06 against r²SCAN+rVV10": {"on_each_member's_sign": {"agree": 5, "disagree": 0}, "on_each_pair's_order": {"agree": 7, "disagree": 0, "too_close_to_tell": 3}, "mean_difference": 1.19, "mean_absolute_difference_as_percent_of_the_mean_size": 27.5, "mean_absolute_difference_in_changes_between_members_as_percent_of_their_mean_size": 28.8}, "HSE06 against r²SCAN+rVV10": {"on_each_member's_sign": {"agree": 4, "disagree": 0}, "on_each_pair's_order": {"agree": 4, "disagree": 0, "too_close_to_tell": 2}, "mean_difference": 1.04, "mean_absolute_difference_as_percent_of_the_mean_size": 24.2, "mean_absolute_difference_in_changes_between_members_as_percent_of_their_mean_size": 29.7}}}, {"quantity": "the crystal's ionisation energy through the film's faces, as their mean, in eV", "methods_and_checks": ["Single points, in VASP unless another code is named, on r²SCAN+rVV10 structures that the learned potential PET-MAD searched, at 0 K with static nuclei. One-shot HSE06 is HSE06's energy and levels on r²SCAN+rVV10's orbitals, without self-consistency. The crystals' ionisation energies in HSE06, one-shot or self-consistent, against 9 from photoemission on oxides and GaN: 7% off on average (our mark is 10%), and 3 are too large in size; the changes between them are 71% off (mark 50%), and 24 of 27 go the right way. This missed our marks. A search with twice the effort, from another seed, found a lower form, by over 0.02 J/m², in 0 of 40 bare films that keep their phase. The largest gain was 0.00 J/m², or 0% of their mean surface energy. The records give the forms so found, but a film with no such start may have missed as much. One-shot gaps are wider than self-consistent ones by 10% in TiO2, 32% in CeO2, and within 5% of them in our other compounds that had both."], "members": [{"member": "3 layers", "note": "A film that we count as having left this phase is 0.37 J/m² lower in r²SCAN+rVV10. Any faces with which it leaves its phase are passed over, so its faces needn't be those that it has at other thicknesses.", "r²SCAN+rVV10": 6.91, "one-shot HSE06": 7.67, "HSE06": 7.64}, {"member": "5 layers", "note": "A film that we count as having left this phase is 0.07 J/m² lower in r²SCAN+rVV10.", "r²SCAN+rVV10": 6.8, "one-shot HSE06": 7.56, "HSE06": 7.51}, {"member": "7 layers", "r²SCAN+rVV10": 7.81, "one-shot HSE06": 8.57, "HSE06": 8.58}, {"member": "8 layers", "r²SCAN+rVV10": 7.86, "one-shot HSE06": 8.61, "HSE06": 8.63}, {"member": "12 layers", "r²SCAN+rVV10": 7.85, "one-shot HSE06": 8.61}], "agreement": {"margin": 0.05, "all methods": {"on_each_member's_sign": {"agree": 5, "disagree": 0}, "on_each_pair's_order": {"agree": 7, "disagree": 0, "too_close_to_tell": 3}}, "one-shot HSE06 against r²SCAN+rVV10": {"on_each_member's_sign": {"agree": 5, "disagree": 0}, "on_each_pair's_order": {"agree": 7, "disagree": 0, "too_close_to_tell": 3}, "mean_difference": 0.758, "mean_absolute_difference_as_percent_of_the_mean_size": 10.2, "mean_absolute_difference_in_changes_between_members_as_percent_of_their_mean_size": 0.7}, "HSE06 against r²SCAN+rVV10": {"on_each_member's_sign": {"agree": 4, "disagree": 0}, "on_each_pair's_order": {"agree": 5, "disagree": 0, "too_close_to_tell": 1}, "mean_difference": 0.745, "mean_absolute_difference_as_percent_of_the_mean_size": 10.1, "mean_absolute_difference_in_changes_between_members_as_percent_of_their_mean_size": 5.4}}}, {"quantity": "the mean surface stress, in N/m", "methods_and_checks": ["Single points, in VASP unless another code is named, on r²SCAN+rVV10 structures that the learned potential PET-MAD searched, at 0 K with static nuclei. One-shot HSE06 is HSE06's energy and levels on r²SCAN+rVV10's orbitals, without self-consistency. It hasn't been checked against measurements. A search with twice the effort, from another seed, found a lower form, by over 0.02 J/m², in 0 of 40 bare films that keep their phase. The largest gain was 0.00 J/m², or 0% of their mean surface energy. The records give the forms so found, but a film with no such start may have missed as much."], "members": [{"member": "3 layers", "note": "A film that we count as having left this phase is 0.37 J/m² lower in r²SCAN+rVV10. Any faces with which it leaves its phase are passed over, so its faces needn't be those that it has at other thicknesses.", "r²SCAN+rVV10": 0.06}, {"member": "5 layers", "note": "A film that we count as having left this phase is 0.07 J/m² lower in r²SCAN+rVV10.", "r²SCAN+rVV10": 0.16}, {"member": "7 layers", "r²SCAN+rVV10": -1.65}, {"member": "8 layers", "r²SCAN+rVV10": -1.58}, {"member": "12 layers", "r²SCAN+rVV10": -1.61}]}]}